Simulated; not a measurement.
{"step": "Co(Cp)* → Co(cyclo[CCHCHCHCH])* + H*", "abbreviations": {"Cp": "cyclopentadienyl, C5H5"}, "face": "CoSi₂(110)", "about": "Part of a network of reactions for the thermal atomic layer deposition of CoSi2 on itself. The slab was cut from the crystal at rev-vdW-DF2's lattice (a = 5.349 Å), and is 7.6 Å thick, with its lowest 60% of atoms held and Co and Si outermost. In rev-vdW-DF2 its surface energy is 16% above that of the lowest face that was tried, (111), at chemical potentials midway between those of the film's equilibria with its two neighbouring solids. In rev-vdW-DF2's tests of this slab with Cl, CO and an adatom, a finer k-mesh than the energies' moved an energy of adsorption by up to 0.03 eV (1.8%), a wider cell (where the site was the same) by 0.02 eV (1.3%), and more held layers by 0.03 eV (1.8%), where the percentages are of those energies' mean size.", "method": "Plane-wave PAW DFT in our DFT code. rev-vdW-DF2 made the structures and vibrations, from starts that learned potentials proposed, and r²SCAN+rVV10, optB88-vdW and RPBE are single points on those structures. optB88-vdW is close kin to rev-vdW-DF2, so their agreement shows little, and RPBE has no dispersion, so it binds large fragments too weakly. A star marks what is adsorbed. Each fragment is alone in its cell on a clean face, where a film that grows is crowded and rough. Energies are electronic, with no zero-point energy unless they say so. The slab is Co30Si60, with its lowest 54 atoms held, in a cell of 1.21 nm² by 25 Å, with a dipole correction. Its k-mesh is 2×2 shifted for structures and 3×3 shifted for energies, which are extrapolated from a Gaussian smearing of 0.2 eV. Each energy had a search for lower electronic states. rev-vdW-DF2's also tested for a magnet, and the other methods have spin only where it found one. Wavenumbers are with the slab held still, so by the reduced mass the stretch of a bond to one of its atoms is too low, by up to about half where that atom is much the lighter. Reactants and products are each at their lowest found, and apart, from runs that aren't among those timed here. Atoms count as bonded within 1.22 times the sum of their covalent radii plus 0.1 Å, and hollows of different stacking aren't told apart.", "search": "The learned potential PET-MAD began 18 scans and 40 guesses with the bonds half made, and refined the lowest, which it also tried at 24 other places. Another learned potential climbed from 32 copies of the lowest tops. DFT tried 3 of the lowest paths, and a lower one may exist. Moves between sites and conformers are taken to be faster than the step. One calculator jumped between all these structures, which is the likely cause of any warning on its trajectory's energy.", "known_errors": ["Against 15 barriers of small molecules on Ru, Rh, Ir and NiAl, derived from measurements (three are those of functionals that match molecular beams, one of them RPBE), the mean absolute error was 0.41 eV (46% of the mean size) in rev-vdW-DF2, 0.50 (55%) in r²SCAN+rVV10, 0.35 (39%) in optB88-vdW and 0.16 (18%) in RPBE. On average rev-vdW-DF2 put the 7 from the gas 0.56 eV (77%) too low, the 5 splittings on the surface 0.29 eV (31%) too low and the 3 recombinations 0.28 eV (22%) too high. In rev-vdW-DF2, 29 differences between them of over 0.2 eV (0.87 on average) were 58% off, and 86% had the right sign. So rev-vdW-DF2 missed our pass mark (0.2 eV and 25%, with differences under 50% off and 85% right in sign). RPBE met it. Trends between faces are barely tested. No measured case had a halogen, a precursor or a large ligand, or was on Mo or a silicide.", "In all 26 whole reactions that were checked against tabulated enthalpies (of metal halides, carbonyls and RuO₄), all four methods put the way from the gaseous precursor to the film too far uphill, by a mean 1.6 to 1.9 eV a molecule (47% to 57% of the mean size). Their spread doesn't show this error, and how it's shared among the steps is unknown.", "A random 162 steps were searched again on PET-MAD alone, about three times as hard and from another seed. In rev-vdW-DF2 its top was over 0.1 eV lower (about 14% of a typical barrier) in 24, and that much higher in 11. Only 10 of the lower ones were converged saddles that lead to the products, and those were at most 0.5 eV lower.", "As a test of the program alone, VASP made r²SCAN+rVV10 single points on the same structures for 1099 steps of smaller fragments without spin. Its barriers differed from our DFT code's by a mean 0.004 eV (0.6% of their mean size), and by at most 0.03."], "outcome": "The top is a saddle that was converged on DFT's forces, with a negative curvature along its mode. DFT relaxations from its two sides gave the structures before and after it. Those could stop at 0.05 eV/Å, so either may be a shelf and no true minimum.", "top_above_the_reactants_eV": {"rev-vdW-DF2": 1.02, "r²SCAN+rVV10": 1.04, "optB88-vdW": 1.0, "RPBE": 0.93, "range": "0.11 eV, 11% of their mean size (0.04 eV without RPBE)"}, "reaction_energy_eV": {"rev-vdW-DF2": 0.21, "r²SCAN+rVV10": 0.16, "optB88-vdW": 0.05, "RPBE": 0.08, "range": "0.16 eV, 128% of their mean size (0.16 eV without RPBE)", "signs": "agree"}, "rates": {"about": "By transition-state theory, at kT/h over the highest in free energy of the top and the two sides, with no tunnelling, diffusion or count of equivalent paths. Where two fragments meet, a constant is per site, and is to be multiplied by both coverages. The adsorbate's atoms vibrate harmonically on a rigid slab, with imaginary modes and those under 50 cm⁻¹ raised to that, which understates the entropy of what is loosely bound.", "°C": [200, 300, 400], "forward": {"rev-vdW-DF2_zero_point_change_to_the_top_eV": -0.17, "rev-vdW-DF2_prefactor_over_the_top_at_300_°C_per_s": "2.6e+13", "log10_rate_constant_per_s": {"rev-vdW-DF2": [4.3, 6.0, 7.2], "r²SCAN+rVV10": [4.1, 5.8, 7.0], "optB88-vdW": [4.5, 6.1, 7.3], "RPBE": [5.3, 6.8, 7.9], "range": [1.2, 1.0, 0.9], "range_without_RPBE": [0.4, 0.3, 0.3]}}, "backward": {"rev-vdW-DF2_zero_point_change_to_the_top_eV": -0.06, "rev-vdW-DF2_prefactor_over_the_top_at_300_°C_per_s": "1.4e+13", "log10_rate_constant_per_s": {"rev-vdW-DF2": [5.2, 6.6, 7.7], "r²SCAN+rVV10": [4.4, 6.0, 7.1], "optB88-vdW": [3.6, 5.4, 6.6], "RPBE": [4.7, 6.3, 7.3], "range": [1.6, 1.2, 1.1], "range_without_RPBE": [1.6, 1.2, 1.1]}}}, "in_rev-vdW-DF2": {"apart": {"Co(Cp)*": "Co to 4 Co and 6 Si; C to 1 Si; C to 1 Co (×2)", "Co(cyclo[CCHCHCHCH])*": "Co to 4 Co and 6 Si; C to 1 Si (×2)", "H*": "H to 1 Co and 1 Si"}, "along_the_path": {"before": {"eV_against_the_top_on_the_structures_mesh": -0.76, "parting_C8–H9_Å": 1.1, "bonded": "Co to 3 Co and 6 Si; C to 1 Si"}, "top": {"eV_against_the_top_on_the_structures_mesh": 0.0, "parting_C8–H9_Å": 1.8, "bonded": "Co to 4 Co and 6 Si; C to 1 Si; C to 1 Co and 1 Si; H to 1 Co"}, "after": {"eV_against_the_top_on_the_structures_mesh": -0.27, "parting_C8–H9_Å": 2.74, "bonded": "Co to 4 Co and 6 Si; C to 1 Si; C to 1 Co and 1 Si; H to 1 Co and 1 Si"}}, "at_the_top": {"bonds_to_the_slab_Å": {"Co1–Si(s)": [2.34, 2.37, 2.4, 2.46, 2.54, 2.54], "Co1–Co(s)": [2.58, 2.6, 2.69, 2.72], "C6–Si(s)": [2.0], "C8–Co(s)": [1.94], "C8–Si(s)": [2.18], "H9–Co(s)": [1.51]}, "own_bonds_Å": {"C2–C4": 1.37, "C4–C6": 1.46, "Co1–C8": 2.22, "C6–C8": 1.51, "Co1–C10": 2.17, "C2–C10": 1.45, "C8–C10": 1.44}, "bader_charge_e": -0.91, "bader_charges_e": {"Co1": -0.03, "C2": -0.04, "C4": -0.05, "C6": -0.48, "C8": -0.37, "C10": -0.11}, "work_function_eV": {"clean": 5.09, "with_it": 4.61}, "d_band_centre_of_the_bonded_atoms_when_clean_eV": -1.32, "largest_move_of_a_slab_atom_Å": 0.24, "wavenumbers_cm-1": "656i 95 110 164 194 203 230 237 274 353 383 567 606 734 766 775 798 820 893 946 1002 1029 1080 1133 1209 1289 1337 1486 1877 3008 3097 3113 3132", "structure_Å": "Co1 0.00 0.00 0.06; C2 -0.17 -1.18 2.92; H3 -1.11 -1.28 3.45; C4 0.78 -2.15 2.78; H5 0.75 -3.16 3.20; C6 1.90 -1.62 2.00; H7 2.93 -1.83 2.32; C8 1.54 -0.20 1.65; H9 2.77 1.11 1.67; C10 0.24 0.02 2.22; H11 -0.16 1.01 2.45; Co(s) 0.63 -1.88 -1.76; Co(s) -0.61 1.62 -1.87; Si(s) 1.31 0.33 -1.93; Si(s) -1.32 -0.58 -1.94; Co(s) -2.53 -0.99 -0.04; Co(s) 2.46 0.76 0.23; Si(s) -0.75 -2.43 -0.03; Si(s) -2.01 1.25 -0.01; Si(s) 2.00 -1.56 0.01; Si(s) 0.66 2.24 -0.07"}}, "run_times": ["a search for a fragment's poses with the learned potential PET-MAD (101 atoms): 1,024 s on 16 vCPUs (Intel Xeon).", "a search for a step's saddles with the learned potential PET-MAD (101 atoms): 1,386 s on 16 vCPUs (Intel Xeon).", "rev-vdW-DF2 search for a saddle and its ends in our DFT code, with the learned potential PET-MAD choosing the steps, 2 runs (101 atoms): 471 to 925 s each on 16 vCPUs (AMD EPYC).", "rev-vdW-DF2 relaxation of a slab in our DFT code (90 atoms): 25 s on 16 vCPUs (AMD EPYC).", "rev-vdW-DF2 single point on a slab in our DFT code, with a search for lower electronic states, 3 runs (90 to 101 atoms): 59 to 470 s each on 16 vCPUs (AMD EPYC, Intel Xeon).", "r²SCAN+rVV10 single point on a slab in our DFT code, with a search for lower electronic states, 2 runs (90 to 101 atoms): 132 to 201 s each on 16 vCPUs (AMD EPYC).", "optB88-vdW single point on a slab in our DFT code, with a search for lower electronic states, 2 runs (90 to 101 atoms): 68 to 154 s each on 16 vCPUs (AMD EPYC, Intel Xeon).", "RPBE single point on a slab in our DFT code, with a search for lower electronic states, 2 runs (90 to 101 atoms): 38 to 57 s each on 16 vCPUs (AMD EPYC).", "searches for saddles and their ends with a learned potential, and not DFT (101 atoms): 30 s on one shared H100.", "rev-vdW-DF2 force constants of an adsorbate by finite differences in our DFT code, 2 runs (101 atoms): 851 to 1,269 s each on 16 vCPUs (Intel Xeon)."]}